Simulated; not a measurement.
{"formula": "NiI2F2", "space_group": "Cmmm", "property": "relaxed structure and formation energy", "method": {"name": "r²SCAN+U+rVV10 (U = 2.4 eV on Ni)", "program": "our DFT code", "known_error": "On oxides and halides with a U in our tests, it missed measured formation enthalpies by 0.03 eV per atom and volumes by 2% on average; but in 131 F-rich crystals, r²SCAN+rVV10, mostly without a U, made every volume smaller than the measured one, by 6% on average. Its competing phases and elements may have used any of our builds. Put on one zero, their energies agreed within 0.13 meV per atom in nine of ten, but about one magnetic run in fifty ended in another state."}, "notes": ["The values with spin–orbit coupling rest on a further run, with no atom moved and the spins started along c. All the others leave it out. In our tests on six compounds, our DFT code and VASP differed by 0.01 eV per atom on average in the coupling's effect on the formation energy.", "The hull is built from a list of measured and predicted phases of these elements, in the same method. Most of those were relaxed by a learned potential and then loosely by DFT, which in a few left the potential's cell as it was.", "The energies of the metals with a U, and of O₂, F₂ and Cl₂, each have a shift that is fitted to measured formation enthalpies.", "In our tests on fluorides of Cr and Co, the method favoured the metal's higher valence by about 0.2 eV per metal atom, which bears on the energy above the hull.", "The states at the Fermi level are averaged over about 0.1 eV.", "The formation energy is relative to Ni's fitted energy, solid I₂ and F₂'s fitted energy.", "Our list of phases has no other structure of this formula, so none was compared.", "r²SCAN+U+rVV10 can choose the wrong magnetic order, or give one to a crystal that really has none."], "caution": "Some of these results are doubtful; see the notes after them.", "structure": {"cell": {"a": 6.277, "b": 7.861, "c": 3.976}, "sites": [["Ni", "2a", 0, 0, 0], ["I", "4j", 0, 0.2474, 0.5], ["F", "4g", 0.2876, 0, 0]], "relaxed_in": "r²SCAN+U+rVV10 (U = 2.4 eV on Ni)", "before_relaxation": {"source": "a calculated one from the Open Quantum Materials Database", "space_group": "Cmmm", "cell": {"a": 6.621, "b": 7.226, "c": 3.809}, "sites": [["Ni", "2a", 0, 0, 0], ["I", "4j", 0, 0.2521, 0.5], ["F", "4g", 0.278, 0, 0]]}}, "values": {"formation_energy_eV_per_atom": -0.885, "energy_above_hull_meV_per_atom": 492, "band_gap_eV": 0.0, "states_at_fermi_level_per_eV_per_atom": 0.57, "unenhanced_sommerfeld_coefficient_mJ_per_K2_per_mol_of_atoms": 1.35, "density_g_per_cm3": 5.93, "volume_Å3_per_atom": 19.62, "magnetic_order": "ferromagnetic", "kind_of_order_is_decided_in_this_method": true, "net_moment_μB_per_formula_unit": 1.25, "formation_energy_with_spin_orbit_eV_per_atom": -0.896, "band_gap_with_spin_orbit_eV": 0.0, "states_at_fermi_level_with_spin_orbit_per_eV_per_atom": 0.58, "dimensions_of_bonding": 3, "is_polar": false, "nearest_neighbours_Å": {"Ni–F": 1.81, "Ni–I": 2.78}, "neighbours": {"Ni": "2 F at 1.81 Å (180° apart) and 4 I at 2.78 Å [NiF₂I₄ octahedron]", "I": "2 Ni at 2.78 Å (91° apart) and 2 I at 3.14 Å", "F": "1 Ni at 1.81 Å"}, "shortest_distances_of_other_pairs_Å": {"Ni–Ni": 3.98}, "lowest_mixture_of_other_formulas": [{"formula": "NiF2", "space_group": "P4_2/mnm", "share_of_atoms": 0.6, "formation_energy_eV_per_atom": -2.294, "structure_is_from": "the Materials Project"}, {"formula": "I2", "share_of_atoms": 0.4}], "energy_above_that_mixture_meV_per_atom": 492}, "notes_on_the_results": {"notes": ["DFT reaches this structure both by itself and after a learned potential has taken the relaxation's first steps. No distortion of lower symmetry was looked for, except any that an order of spins or orbitals brings, so the crystal may be unstable against one.", "Through its 4 I and 2 F, Ni shares edges with 2 Ni.", "Occupations of the d shells' natural orbitals, out of 1 for each spin, with U = 2.4 eV on Ni: Ni, majority 1.00 × 3, 0.99, 0.84 and minority 1.00 × 2, 0.99, 0.26, 0.24.", "The electrons with a U may settle in several states, and this is the lowest that a search found in this cell.", "The crystal comes out as a metal with its U, which suits insulators: a U favours moments, and an order of charges or orbitals that would open a gap can be missed."]}, "run_times": {"relaxation_and_ground_state": ["The learned potential PET-OMat, first guess at the structure, which DFT may not use (5 atoms): 13 s on 4 vCPUs (Intel Xeon).", "Our DFT code, r²SCAN+U+rVV10 single point, 19 runs: from 9 s (5 atoms, 90 k-points, spin-polarised) to 25 s (5 atoms, 256 k-points, spin-polarised, light settings) on 4 vCPUs (Intel Xeon), summing to 4.4 min.", "Our DFT code, r²SCAN+U+rVV10 single point, 8 runs (spin-polarised): from 4 s (10 atoms, 96 k-points, light settings) to 1.8 min (20 atoms, 256 k-points) on 16 vCPUs, summing to 3.2 min.", "Our DFT code, r²SCAN+U+rVV10 search for the lowest filling of the orbitals, 3 runs (5 atoms, 36 k-points, spin-polarised, light settings): 16 to 31 s each on 4 vCPUs (Intel Xeon), summing to 76 s.", "Our DFT code, r²SCAN+U+rVV10 relaxation, 7 runs (spin-polarised): from 11 s (5 atoms, 180 k-points, 3 steps) to 1.9 min (20 atoms, 256 k-points, 6 steps) on 16 vCPUs (Intel Xeon), summing to 5.4 min.", "Our DFT code, r²SCAN+U+rVV10 relaxation (5 atoms, 160 k-points, spin-polarised, 7 steps): 24 s on 4 vCPUs (Intel Xeon).", "Our DFT code, r²SCAN+U+rVV10 single point with band energies (5 atoms, 1,024 k-points, bands at 334 k-points, spin-polarised): 18 s on 16 vCPUs (Intel Xeon).", "Our DFT code, r²SCAN+U+rVV10 single point with density of states (5 atoms, 216 k-points, 1,728-point k-mesh for the density of states, spin-polarised): 14 s on 16 vCPUs (Intel Xeon).", "Our DFT code, r²SCAN+U+rVV10+SOC single point with density of states (5 atoms, 216 k-points, 1,728-point k-mesh for the density of states): 42 s on 16 vCPUs (Intel Xeon).", "Together these used 3.0 vCPU-hours."]}}